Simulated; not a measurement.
{"formula": "Co10SnB3", "space_group": "Fm-3m", "property": "magnetocrystalline anisotropy and orbital moments", "method": {"name": "r²SCAN with spin–orbit coupling, by second variation with a local stand-in for r²SCAN's exchange–correlation kernel in the spins' response", "program": "dft", "known_error": "We haven't tested its orbital moments against measurements."}, "notes": ["Orbital moments are means over a site's atoms, within atomic spheres, in second variation, and positive where parallel to the atom's spin.", "The finest k-mesh has 125 points, with 159 empty bands and a smearing of 0.1 eV.", "An element's sites are numbered as they come in the structure.", "The remaining notes are on the crystal's structure and ground state.", "r²SCAN puts the magnetic metals Cr, Fe and Co too low in energy beside many of their compounds, so one that has been made can seem unstable, most of all where that element is among its competing phases. r²SCAN puts grey tin, the reference for Sn, about 0.1 eV per atom too far below white tin, the metal (against the real difference in Mehl et al., arXiv:2010.07168). So a metal's formation energy can be about 0.1 eV too high for each Sn atom, as our fit to measured intermetallics also finds, with a wide scatter. That changes its energy above the hull only where elemental Sn is a competing phase.", "r²SCAN can give a metal moments that are too large, or that the real one lacks, and can choose the wrong order."], "values": {"anisotropy_constant_MJ_per_m3": null, "spin_magnetisation_T": 0.92, "orbital_moments_μB": {"spins along a": {"Co1": 0.033, "Co2": 0.068}}}, "structure": {"cell": {"a": 10.462}, "sites": [["Co", "32f", 0.3853, 0.3853, 0.3853], ["Co", "48h", 0, 0.1685, 0.1685], ["Sn", "8c", 0.25, 0.25, 0.25], ["B", "24e", 0.276, 0, 0]], "relaxed_in": "r²SCAN", "starting_structure": "a calculated one from the Alexandria database"}, "ground_state": {"method": "r²SCAN", "program": "dft", "energy_above_hull_meV_per_atom": 81, "magnetic_order": "ferromagnetic"}, "notes_on_the_results": {"notes": ["Spin–orbit coupling is added to the collinear state by second variation. In r²SCAN the spin moments within atomic spheres are Co1 0.72, Co2 1.59, Sn −0.03, B −0.10 μB.", "The crystal and its order are cubic, so to second order in the coupling no direction is favoured. The fourth-order constant that is left isn't calculated. In a metal it is usually some hundredths of a MJ/m³, but can be much more where an atom has a large orbital moment."]}, "run_times": {"this_property": ["r²SCAN single point with force-theorem magnetic anisotropy (28 atoms, 5×5×5 k-mesh, spin-polarised): 48 s on 16 vCPUs (AMD EPYC)."]}}